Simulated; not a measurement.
{"formula": "Y2RhIrAl", "space_group": "Imm2", "property": "Mössbauer parameters", "of": {"nucleus": "193Ir"}, "method": {"name": "r²SCAN", "program": "dft", "known_error": "These runs use's own PAW data, which differ from the ground state's."}, "notes": ["Spin–orbit coupling is left out, which can move the gradients at and beside Ir. In our tests it moved some heavy elements' by next to nothing, and Bi's in Bi₂Se₃ by over half."], "values": {"sites": {"Ir": {"isomer_shift_mm_per_s": 1.56, "quadrupole_splitting_mm_per_s": -5.92, "Vzz_1e21_V_per_m2": -35.6, "asymmetry": 0.7, "Vzz_axis": "along c"}}}, "structure": {"cell": {"a": 4.077, "b": 8.465, "c": 5.833}, "sites": [["Y", "4d", 0, 0.3019, 0], ["Rh", "2a", 0, 0, 0.2526], ["Ir", "2a", 0, 0, 0.7408], ["Al", "2b", 0, 0.5, 0.4956]], "relaxed_in": "r²SCAN", "starting_structure": "a calculated one from the Open Quantum Materials Database"}, "ground_state": {"method": "r²SCAN", "program": "dft", "energy_above_hull_meV_per_atom": 0, "magnetic_order": "none"}, "notes_on_the_results": {"notes": ["The parameters are for atoms at rest. Velocities are for the γ ray of 73 keV. The splitting has the sign of eQVzz, for the ground level's tabulated quadrupole moment Q of +751 mb (Stone, IAEA, INDC(NDS)-0833, 2021).", "By Löwdin's projections in the DFT code, Ir's d orbitals hold 8.18 electrons, and dxy + dx²−y² − (dxz + dyz)/2 − dz² is +0.08, with z along the axis of Vzz. These counts move charge from anions to cations, so they compare only between sites with like neighbours, and to about 0.03 electron. A positive imbalance makes Vzz more positive, but uneven p orbitals, which aren't counted, often outweigh it.", "The isomer shift is against Ir metal, from the density at the nucleus by a straight line that is fitted to the measured shifts of 7 sites. So few sites make the known error itself unsure, and five of them are complex ions, which we calculated in salts of our own choice."]}, "run_times": {"this_property": ["r²SCAN single point with electric field gradients (5 atoms, 4,000 k-points): 97 s on 4 vCPUs (Intel Xeon).", "r²SCAN single point with electric field gradients on a coarser k-mesh as a check (5 atoms, 1,944 k-points): 44 s on 4 vCPUs (Intel Xeon).", "r²SCAN single point (5 atoms, 864 k-points): 25 s on 4 vCPUs (AMD EPYC).", "Together these used 11 vCPU-minutes."]}}